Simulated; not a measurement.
{"formula": "ScPO4", "space_group": "I4_1/amd", "property": "point defect", "of": {"defect": "Mg on Sc's site"}, "method": {"name": "r²SCAN supercell at one k-point, searched from several starting structures in PBEsol, relaxed in VASP, given its energies by single points in our DFT code, corrected for its size, and set against HSE06's band edges", "program": "VASP 6.6.1 for the supercells' structures, with our DFT code for their energies, our DFT code for the band edges and the permittivity, and pydefect 0.10.1 for the correction", "known_error": "Twenty-four acceptors' levels were 0.26 eV from measured ones on average, and mostly too deep, and localised holes were up to 0.8 eV too deep; formation energies were 0.5 eV off for Schottky and Frenkel pairs, nearly all in halides, and a like calculation of neutral oxygen vacancies was 0.8 eV off. All those tests but the oxygen vacancies' had VASP's energies for the supercells, and not our DFT code's. The cells weren't relaxed again in our DFT code, which would usually change the energies only slightly. A capture's relaxation and emission peak are more sensitive to that."}, "notes": ["Charges from +1 to −1 were calculated, in a supercell of 96 atoms whose images lie 11.0 Å apart. There, at one mean-value k-point, away from Γ, VASP relaxed eight defect structures with PBEsol, and then, with r²SCAN, the best at each charge that the defect held. A relaxation stops, often at its first step in the second functional, once it is predicted to gain under 4 meV more in the first or 8 meV in the second, and that gain is counted. One that runs out of steps may have up to 50 meV left. The size correction (after Kumagai and Oba) uses a static permittivity of 10.2 to 12.7 by axis.", "The remaining notes are on the crystal's structure and ground state.", "The gap in r²SCAN is typically 20 to 30% too narrow, by our tests."], "caution": "Some of these results are doubtful; see the notes after them.", "values": {"host_band_gap_eV": 6.7, "stable_charges": [0, -1], "further_charges_may_be_stable": true, "transition_levels": [{"charges": "0/-1", "above_valence_band_eV": 1.01, "below_conduction_band_eV": 5.68, "kind": "hole localised at the defect"}], "formation_energy_with_fermi_level_at_valence_band_top_eV": {"0": 2.18, "-1": 3.19}, "formation_energy_with_fermi_level_in_mid_gap_eV": -0.15, "growth_for_these_energies": {"favours_the_defect": "most", "chemical_potentials_from_elements_at_0_K_eV": {"Mg": -5.52, "Sc": -8.71}, "in_equilibrium_with": ["O₂ gas at 1000 K and 1 bar", "solid Mg₂P₂O₇ from the Materials Project"]}, "unpaired_electrons": {"0": 1, "-1": 0}, "capture_of_a_carrier": {"charge_before": 0, "captures": "electron", "zero_phonon_line_eV": 5.68, "relaxation_energy_eV": 1.11, "mean_phonon_energy_meV": 78, "huang_rhys_factor": 14.3, "classical_barrier_to_nonradiative_capture_eV": 4.69, "emission_peak_if_radiative_eV": 4.57, "emission_width_at_300_K_eV": 0.73}}, "structure": {"origin_choice": 2, "cell": {"a": 6.591, "c": 5.793}, "sites": [["Sc", "4a", 0, 0.75, 0.125], ["P", "4b", 0, 0.25, 0.375], ["O", "16h", 0, 0.0698, 0.2065]], "relaxed_in": "r²SCAN", "starting_structure": "a measured one from the Crystallography Open Database"}, "ground_state": {"method": "r²SCAN", "program": "our DFT code", "energy_above_hull_meV_per_atom": 0, "magnetic_order": "none"}, "notes_on_the_results": {"notes": ["Aligned by the mean electrostatic potential, HSE06's valence-band top lies 0.81 eV below r²SCAN's, and its conduction-band bottom 0.65 eV above r²SCAN's, whose gap is 5.24 eV with the supercell's settings. Unless it is said below, a deep level stays put while those edges move, so its depth changes by that edge's shift.", "The formation energies and levels are from single points in our DFT code with r²SCAN, at the same k-point, on the structures that VASP relaxed: the perfect cell's and the defect's at a charge of −1, and also as the trapped hole distorts it. The elements' energies are our DFT code's too, as the chemical potentials are. The structures, the spins, the orbitals that decide which states count and the relaxation that follows a capture are VASP's. So are r²SCAN's own gap and band edges above, and the energy by which the perfect crystal traps a carrier, which therefore compares only roughly with the energies here.", "At the level (0/−1) the hole is localised on and around one O (one with 1 Mg, 1 P and 1 Sc neighbours). Its energy is taken from the orbital that it empties, in the distorted cell with that orbital filled, since r²SCAN would spread it out, and moves with the valence-band top from r²SCAN to HSE06. It isn't known whether the defect can turn positive, since no starting structure put a second hole into the first one's distortion.", "At a charge of −1, it has 8 O at 2.15 to 2.32 Å, where Sc had 8 O at 2.16 to 2.26 Å. At a charge of 0 the defect has the localised hole. 42% of its orbital is on one O, with 38% on another O nearby. The first O's bond to P, of 1.52 Å, hardly changes, its bond to Sc, of 2.12 Å, lengthens by 0.15 Å, and its bond to Mg, of 2.30 Å, lengthens by 0.15 Å.", "At a charge of 0 the defect can capture an electron from the conduction-band bottom, which frees 5.68 eV. The atoms then move, by 1.6 amu^½ Å in mass-weighted distance, and give 1.11 eV to phonons, so the emission peaks at 4.57 eV. Of that relaxation, 0.38 eV is the correction for the cell's size, mostly for the ions' polarisation beyond it. The motion and its forces are only those within the cell. By the forces that set off that motion, the phonons' mean energy is 78 meV, and so the Huang–Rhys factor is 14. That makes the band 0.69 eV wide at half its height in the cold, and 0.73 eV at 300 K. The two states' parabolas cross 4.7 eV up, which is the classical barrier to capture without light. Any error in HSE06's gap passes into these energies. Stiff modes rule the phonons' mean energy, so the Huang–Rhys factor is a lower bound. The electron is taken from its band's edge, though by this method it first traps itself in this crystal, by 0.70 eV, which would lower the zero-phonon line by as much. In our tests in GaN, this method's emission peaks were 0.15 to 0.9 eV too low.", "By this method a hole also traps itself in the perfect crystal, by 0.40 eV, so no more than the rest of its depth binds it to the defect.", "O₂ is taken as no richer than at 1000 K and 1 bar, and all else is at 0 K. With the Fermi level less than 3.50 eV below the conduction-band bottom its energy is below zero, so it would form until it had pushed the Fermi level back.", "Only the nearest neighbours are listed, so longer bonds may be left out. HSE06 often makes so wide a gap too narrow, by a few tenths of an eV or, in the widest, by over 2 eV, so levels may lie further from one edge or both than is given, and one just inside the true gap may be missed. The edges' error also passes into the formation energies of charged states, and of those with a shallow or localised carrier."]}, "run_times": {"this_property": ["Our DFT code, r²SCAN single point, 4 runs: from 6 s (12 atoms, 72 k-points) to 42 s (96 atoms, 1 k-point, charged cell) on 4 vCPUs (Intel Xeon), summing to 2.1 min.", "Our DFT code, HSE06 single point with band energies (12 atoms, 45 k-points, bands at 3 k-points): 20 s on 16 vCPUs (AMD EPYC).", "Our DFT code, r²SCAN single point with band energies (12 atoms, 192 k-points, bands at 4 k-points): 6 s on 4 vCPUs (AMD EPYC).", "Our DFT code, r²SCAN DFPT Γ-point phonons, permittivity and Born charges with their ground state (12 atoms, 72 k-points, further k-points of its own for the field's response): 12 s on 16 vCPUs (Intel Xeon).", "pydefect, finite-size charge corrections, 15 runs: 3 to 4 s each on 4 vCPUs (AMD EPYC), summing to 53 s.", "Our DFT code, r²SCAN single point with band energies (12 atoms, 192 k-points, bands at 18 k-points): 13 s on 4 vCPUs (Intel Xeon).", "Its runs, timed or not, include those on the perfect crystal, and any on an element, but not those behind its hull of competing phases."]}}